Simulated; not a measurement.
{"formula": "GaN", "space_group": "F-43m", "property": "the electronic and static permittivities, Born charges and optical vibrations at Γ", "method": {"name": "the dielectric response, starting from the crystal as relaxed in HSEsol", "program": "our DFT code", "run_in": "HSEsol", "as_run": ["Our DFT code calculated the response to a field and the vibrations at Γ by perturbation theory in HSEsol, for the relaxed crystal."], "by_quantity": ["birefringence: HSEsol, of the electrons alone, at long wavelengths; in size", "refractive index: HSEsol, of the electrons alone, at long wavelengths"], "in_general": "Perturbation theory gives the electronic permittivity and, except in most magnets, the Born charges. Where it can't take the ground state's functional, another stands in. Harmonic vibrations give the ions' part. Against measurements, r²SCAN's electronic permittivity was typically 5% off (HSE06's 2%), at worst 31% high or 66% low, and the top frequency 3%. Across 120 crystals, r²SCAN's static permittivity was typically 4% off below 20, and 21% above. Our DFT code gives the electrons' response and force constants. A repeat uses VASP. Our own scripts take slopes where runs give only forces or Berry phases, impose symmetry and sum rules, find the modes, and apply Gonze and Lee's formulas."}, "notes": ["Our DFT code calculated the response to a field and the vibrations at Γ by perturbation theory in HSEsol, for the relaxed crystal."], "values": {"electronic_permittivity": 5.14, "static_permittivity": 9.4, "refractive_index": 2.267, "birefringence": 0, "lowest_optical_vibration_at_Γ_in_cm⁻¹": 564, "highest_vibration_at_Γ_without_the_longitudinal_shift_in_cm⁻¹": 564, "highest_vibration_at_Γ_with_the_longitudinal_shift_in_cm⁻¹": 762}, "structure": {"cell": {"a": 4.465}, "sites": [["Ga", "4a", 0, 0, 0], ["N", "4c", 0.25, 0.25, 0.25]], "relaxed_in": "HSEsol", "starting_structure": "a calculated one from the Open Quantum Materials Database"}, "notes_on_the_results": {"notes": ["Electronic permittivity ε∞, with the ions held: 5.14. Well below the gap and above the vibrations, the mean gives a refractive index of 2.267.", "Born charges in e, as means over directions: Ga +2.67, N −2.67.", "Static permittivity, with the ions free and the cell held: 9.37. The ions' part comes from the vibration at 564 cm⁻¹, whose kinetic energy is 83% N and 17% Ga.", "Optical vibrations at Γ, without the longitudinal shift, in cm⁻¹: 564* (×3). Those marked * are infrared-active. With the field that a long polar wave brings, the highest frequency in any direction is 762 cm⁻¹."]}, "run_times": {"this_calculation": ["Our DFT code, HSEsol DFPT Γ-point phonons with their ground state (2 atoms, 9×9×9 k-mesh): 44 s on 16 vCPUs (Intel Xeon).", "Our DFT code, HSEsol single point (2 atoms, 6×6×6 k-mesh): 2 s on 16 vCPUs (AMD EPYC).", "Our DFT code, HSEsol DFPT permittivity and Born charges with their ground state (2 atoms, 6×6×6 k-mesh, 6×6×6 k-mesh for the field's response in a reduced basis, 4×4×4 k-mesh for the exact exchange in that response): 25 s on 16 vCPUs (Intel Xeon).", "Together these used 19 vCPU-minutes."]}}